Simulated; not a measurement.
{"formula": "Pb4(BO3)2(SO4)", "space_group": "P2_1/c", "property": "relaxed structure and ground state", "method": {"name": "r²SCAN0", "program": "dft", "in_general": "The crystal is relaxed with density functional theory in a plane-wave PAW code, using r²SCAN0, a hybrid of r²SCAN with a quarter of exact exchange, with spin. DFT starts from a learned potential's guess (PET-MAD or PET-OMat) where that lies near the starting structure, and from the starting structure too where the guess goes far. A few collinear magnetic orders are tried wherever a moment survives, and the relaxation keeps the starting symmetry unless such an order lowers it. All this is at 0 K, for perfectly ordered crystals, without zero-point energy, spin–orbit coupling, a Hubbard U or long-range dispersion forces. Here r²SCAN relaxes each crystal first and searches its magnetic orders. r²SCAN0 then relaxes it again on a coarser k-mesh, and its energy is corrected to the usual mesh by the change that r²SCAN shows between the two. In HSE06, where we tested it, that leaves an error of about 2 meV per atom in an insulator, and up to 20 in a metal. Where both functionals give a crystal no moments and a gap of over 0.15 eV, and r²SCAN shows that the coarser mesh displaces its structure, that is corrected in the same way.", "caveats": ["Spin–orbit coupling, which is left out, may narrow this gap. In our tests on 186 insulators with lead, pooled over methods from PBE and r²SCAN to hybrids and G₀W₀, it took 0.3 eV off the gap in the median, and up to 1.4."]}, "values": {"volume_Å3_per_atom": 14.58, "density_g_per_cm3": 6.98, "formation_energy_eV_per_atom": -1.804, "band_gap_eV": 5.25, "least_direct_gap_eV": 5.41, "magnetic_order": "none"}, "structure": {"cell": {"a": 6.983, "b": 15.831, "c": 9.525, "beta": 109.65}, "sites": [["Pb", "4e", 0.0057, 0.182, 0.4236], ["Pb", "4e", 0.1387, 0.0617, 0.793], ["Pb", "4e", 0.3487, 0.0669, 0.2024], ["Pb", "4e", 0.4533, 0.6727, 0.9141], ["B", "4e", 0.2059, 0.2451, 0.2264], ["B", "4e", 0.2679, 0.5024, 1.0007], ["S", "4e", 0.2915, 0.6338, 0.5125], ["O", "4e", 0.0634, 0.2009, 0.7449], ["O", "4e", 0.0964, 0.5974, 0.5052], ["O", "4e", 0.1813, 0.5101, 0.8483], ["O", "4e", 0.2303, 0.0673, 0.5733], ["O", "4e", 0.2568, 0.2455, 0.1007], ["O", "4e", 0.2836, 0.1826, 0.3326], ["O", "4e", 0.2994, 0.7243, 0.5533], ["O", "4e", 0.3223, 0.6259, 0.3683], ["O", "4e", 0.3947, 0.5655, 0.0769], ["O", "4e", 0.4569, 0.5911, 0.6304]], "relaxed_in": "r²SCAN0", "starting_structure": "a measured one from the Crystallography Open Database", "before_relaxation": {"space_group": "P2_1/c", "cell": {"a": 6.936, "b": 15.878, "c": 9.605, "beta": 110.77}, "sites": [["Pb", "4e", 0.0065, 0.1779, 0.4249], ["Pb", "4e", 0.1447, 0.0603, 0.7964], ["Pb", "4e", 0.3497, 0.0714, 0.2047], ["Pb", "4e", 0.4379, 0.6756, 0.9053], ["B", "4e", 0.2041, 0.2479, 0.2257], ["B", "4e", 0.263, 0.5039, 0.9989], ["S", "4e", 0.2847, 0.6338, 0.512], ["O", "4e", 0.0576, 0.1973, 0.7388], ["O", "4e", 0.0853, 0.5986, 0.4966], ["O", "4e", 0.1791, 0.5066, 0.8438], ["O", "4e", 0.2309, 0.0648, 0.5754], ["O", "4e", 0.2607, 0.2471, 0.1042], ["O", "4e", 0.2796, 0.1848, 0.3329], ["O", "4e", 0.2956, 0.7232, 0.5596], ["O", "4e", 0.3177, 0.631, 0.369], ["O", "4e", 0.3844, 0.5701, 0.0724], ["O", "4e", 0.4489, 0.589, 0.6284]]}}, "measured": ["Measured at 294 K: a = 6.936 Å, b = 15.878 Å, c = 9.605 Å and β = 110.77° (Ruan et al., Journal of Solid State Chemistry, 2018; COD 1561146). The relaxed volume is 0.3% larger. In the measured cell, the relaxed fractional coordinates put every atom within 0.12 Å of its measured place."], "notes_on_the_results": {"notes": ["Relaxed Pb₄(BO₃)₂(SO₄): space group P2_1/c, 68 atoms in the primitive cell, 14.58 Å³ per atom, 6.98 g/cm³", "Neighbours: Pb1 has 6 O at 2.29 to 2.96 Å [1 more O at 3.08 Å]. Pb2 has 5 O (3 at 2.28 to 2.39 and 2 at 2.71 to 2.97 Å) [2 more O at 3.22 to 3.30 Å]. Pb3 has 6 O (3 at 2.26 to 2.42 and 3 at 2.77 to 2.99 Å) [1 more O at 3.11 Å]. Pb4 has 6 O at 2.42 to 3.00 Å [1 more O at 3.13 Å]. B1 and B2 have 3 O at 1.36 to 1.39 Å. S has 4 O (1 at 1.46, 1 at 1.47 and 2 at 1.48 Å). O1 has 1 B at 1.37 Å and 3 Pb (1 at 2.28, 1 at 2.64 and 1 at 2.96 Å). O2 and O8 have 1 S at 1.46 to 1.47 Å and 1 Pb at 2.77 to 2.97 Å (S–O–Pb 131 to 139°). O3 and O9 have 1 B at 1.37 to 1.38 Å and 2 Pb at 2.26 to 2.42 Å. O4 and O6 have 1 B at 1.37 to 1.39 Å and 3 Pb at 2.34 to 2.74 Å. O5 has 1 B at 1.36 Å and 3 Pb (1 at 2.29, 1 at 2.45 and 1 at 2.99 Å). O7 has 1 S at 1.48 Å and 2 Pb at 2.56 and 2.66 Å. O10 has 1 S at 1.48 Å and 3 Pb (1 at 2.71, 1 at 2.77 and 1 at 3.00 Å). The shortest Pb–B distance is 2.87 Å and Pb–Pb 3.57 Å.", "Formation energy: −1.804 eV per atom, from fcc Pb (space group Fm-3m), α-rhombohedral B (space group R-3m), orthorhombic S₈ (space group Fddd) and O₂ molecules.", "Magnetism: no moments.", "r²SCAN had relaxed the crystal to 14.73 Å³ per atom.", "Band gap (r²SCAN0): 5.25 eV, indirect, from the zone-boundary point k = (0, 0.5, 0.5) to Γ. The least direct gap is 5.41 eV, at Γ. Spin–orbit coupling, which is left out, may narrow this gap. In our tests on 186 insulators with lead, pooled over methods from PBE and r²SCAN to hybrids and G₀W₀, it took 0.3 eV off the gap in the median, and up to 1.4. On this structure r²SCAN's gap is 3.55 eV, and its least direct gap is 3.65 eV. Here k is in the reciprocal axes of the conventional cell."]}, "run_times": {"this_calculation": ["The learned potential PET-MAD, first guess at the structure, which DFT may not use (68 atoms): 17 s on 4 vCPUs (Intel Xeon).", "r²SCAN single point, 2 runs (68 atoms): 42 s (12 k-points, spin-polarised) and 2.4 min (40 k-points) on 16 vCPUs.", "r²SCAN single point (68 atoms, 6 k-points): 23 s on 4 vCPUs (AMD EPYC).", "r²SCAN relaxation, 2 runs (68 atoms): 56 s (40 k-points, 2 steps) and 69 s (12 k-points, 10 steps) on 16 vCPUs.", "r²SCAN0 relaxation (68 atoms, 6 k-points, 10 steps): 3.2 min on 32 vCPUs (AMD EPYC).", "r²SCAN single point with band energies, 2 runs (68 atoms, 12 k-points): 52 s (bands at 25 k-points) and 72 s (bands at 49 k-points) on 16 vCPUs (AMD EPYC).", "r²SCAN0 single point (68 atoms, 6 k-points): 35 s on 32 vCPUs (AMD EPYC).", "Together these used 4.0 vCPU-hours."]}}